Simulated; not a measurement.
{"formula": "Ba7PdBi2O2", "space_group": "I4/mmm", "property": "orbital make-up of the electronic states", "method": {"name": "r²SCAN+rVV10, with Löwdin's projections of the states", "program": "our DFT code", "known_error": "In our tests on 61 crystals, our DFT code and VASP agreed within 0.05 eV on a centre and 1 point on a share nine times in ten, but another choice of orbitals often changes a share by 10 to 60% of itself, and typically moves a centre by 0.1 eV, or by 0.3 for an early metal's d and 0.7 for a metal's p."}, "notes": ["Our DFT code projects the states on free atoms' orbitals, made orthogonal by Löwdin's method, and our own script averages over energy, so counts and shares are approximate.", "A shell's centre is the mean energy of the middle 80% of its filled states, over all its element's atoms, and its marks are the means around their 10% and 90% points. Its count includes its share of the bonds, so a formally empty shell has one too.", "What a shell has below the lowest energy that is counted, as in the 2s bands of N, O and F, is left out, so its count can be short.", "Energies are from the Fermi level, and states are counted down to −12 eV, or −17 for Ba 5p and Bi 6s. A shell may have gaps between its marks, so its centre is a mean and needn't be a level. Weight in a distant band can pull a mark far out, and the centre too.", "Densities of states are of both spins, and are converged to about 5%, except beside narrow peaks and in dips. Those at the Fermi level are averaged over about 0.1 eV, so beside a steep edge they take in its tail.", "The rest of the states lies in shells that aren't named, such as most elements' outer s, or in no orbital, as between the atoms. Most metals' empty p shells aren't projected on, so their neighbours' counts and shares take in part of that weight.", "The empty d shell of Ba is projected on for the shares, and not for the counts.", "The d shell of Ba is wide enough to take in part of the neighbours' states, so its weight at the Fermi level can be too high.", "These states are calculated without spin–orbit coupling, which would split Ba 5p and Bi 6p."], "caution": "The crystal's structure or ground state is in some doubt; see the notes after the results.", "values": {"filled_shells": {"Ba 5p": {"electrons_per_atom": 5.9, "centre_eV": -14.47, "lower_mark_eV": -15.0, "upper_mark_eV": -13.9}, "Pd 4d": {"electrons_per_atom": 9.7, "centre_eV": -2.34, "lower_mark_eV": -2.5, "upper_mark_eV": -2.1}, "Bi 6s": {"electrons_per_atom": 1.8, "centre_eV": -10.52, "lower_mark_eV": -10.8, "upper_mark_eV": -10.4}, "Bi 6p": {"electrons_per_atom": 4.8, "centre_eV": -2.02, "lower_mark_eV": -2.7, "upper_mark_eV": -1.6}, "O 2p": {"electrons_per_atom": 5.3, "centre_eV": -4.1, "lower_mark_eV": -4.7, "upper_mark_eV": -3.4}}, "states_at_the_fermi_level_per_eV_per_atom": 0.41, "mean_states_per_eV_per_atom_in_ranges_from_the_fermi_level": {"−1.5 to 0 eV": 0.13, "−0.3 to 0 eV": 0.4, "0 to 0.3 eV": 0.44, "0 to 1.5 eV": 0.77}, "shares_at_the_fermi_level_percent": {"Ba 5d": 70, "Bi 6p": 6, "Pd 4d": 2, "O 2p": 1, "the rest": 21}, "states_at_the_fermi_level_per_eV_per_atom_of_its_element": {"Ba 5d": 0.49, "Pd 4d": 0.098, "Bi 6s": 0.012, "Bi 6p": 0.15, "O 2p": 0.013}}, "structure": {"cell": {"a": 5.311, "c": 28.861}, "sites": [["Ba", "2a", 0, 0, 0], ["Ba", "4e", 0, 0, 0.1981], ["Ba", "8g", 0, 0.5, 0.0912], ["Pd", "2b", 0, 0, 0.5], ["Bi", "4e", 0, 0, 0.3218], ["O", "4e", 0, 0, 0.0944]], "relaxed_in": "r²SCAN+rVV10", "starting_structure": "a calculated one from the Alexandria database"}, "ground_state": {"method": "r²SCAN+rVV10", "program": "our DFT code", "energy_above_hull_meV_per_atom": 77, "magnetic_order": "ferromagnetic", "kind_of_order_is_decided_in_this_method": false}, "notes_on_the_results": {"notes": ["Within 1.5 eV of the Fermi level the density of states, per eV and atom and averaged over about 0.1 eV, is highest (0.95) at +1.15 eV. Unaveraged, it is under 0.002, as in a gap or a very light band, from about −1.37 to −0.77 eV.", "The remaining notes are on the crystal's structure and ground state.", "The magnetic order is undecided, since no order with opposed spins was tried. DFT often gives a metal weak moments that the real one lacks, so this one's may not be real."]}, "run_times": {"this_property": ["Our DFT code, r²SCAN+rVV10 single point with density of states, 6 runs (12 atoms, 13×13×13 k-mesh for the density of states, spin-polarised): from 2.3 min (7×7×7 k-mesh) to 6.6 min (10×10×10 k-mesh) on 16 vCPUs, summing to 23 min.", "Of these, the runs added for the analysis of the shells (methods run: r²SCAN+rVV10) used 3.5 vCPU-hours.", "Of these, the runs added for the analysis of the Fermi level (methods run: r²SCAN+rVV10) used 2.6 vCPU-hours.", "A calculation may also rest on runs that weren't added for it."]}}